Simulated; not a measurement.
{"formula": "SiC", "space_group": "F-43m", "property": "the elastic constants, and the bulk, shear and Young's moduli, in HSE06", "method": {"name": "small strains in HSE06, starting from the crystal as relaxed in HSE06", "program": "dft", "run_in": "HSE06", "as_run": ["The DFT code strained the relaxed crystal in HSE06. Its stresses are corrected for a coarse k-mesh by runs of r²SCAN."], "in_general": "The crystal is relaxed in HSE06, with D3 dispersion if its ground state is in HSE06+D3 or has layers, chains or molecules, and strained slightly along each independent direction, in its magnetic order. Each cell's atoms are relaxed on a coarse k-mesh, and r²SCAN's change of stress on a fine one corrects for that, except in magnetic, correlated or nearly gapless insulators. The moduli are Hill's means at 0 K. The DFT code relaxes the crystal and each strained cell's atoms, and gives the stresses. Our own scripts combine them and fit the constants."}, "notes": ["The DFT code strained the relaxed crystal in HSE06. Its stresses are corrected for a coarse k-mesh by runs of r²SCAN."], "structure": {"cell": {"a": 4.349}, "sites": [["Si", "4a", 0, 0, 0], ["C", "4c", 0.25, 0.25, 0.25]], "relaxed_in": "HSE06", "starting_structure": "a measured one from the Crystallography Open Database"}, "values": {"bulk_modulus_in_HSE06_in_GPa": 233, "shear_modulus_in_HSE06_in_GPa": 202, "Young's_modulus_in_HSE06_in_GPa": 470}, "notes_on_the_results": {"notes": ["Elastic constants in GPa (atoms relaxed under strains of about 1%): C₁₁ = 416, C₁₂ = 141, C₄₄ = 261.", "A polycrystal, by Hill's mean: bulk modulus 233 GPa, shear modulus 202 GPa, Young's modulus 470 GPa, Poisson's ratio 0.16.", "Held at the hybrid's lattice and not its own, and with its atoms relaxed, r²SCAN gives a bulk modulus of 232 GPa and a shear modulus of 204 GPa."]}, "run_times": {"this_calculation": ["r²SCAN relaxation in a fixed cell for the elastic constants, 3 runs (2 atoms, 10×10×10 k-mesh): from 8 s (1 step) to 24 s (3 steps) on 4 vCPUs (Intel Xeon), summing to 55 s.", "HSE06 relaxation in a fixed cell for the elastic constants, 2 runs (2 atoms, 6×6×6 k-mesh, 3 steps): 11 to 20 s each on 16 vCPUs (AMD EPYC).", "r²SCAN single point for the elastic constants, 4 runs (2 atoms): from 1 s (6×6×6 k-mesh) to 2 s (10×10×10 k-mesh) on 4 vCPUs (Intel Xeon), summing to 5 s.", "Together these used 12 vCPU-minutes."]}}